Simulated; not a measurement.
{"formula": "Zn2SeS", "space_group": "R3m", "property": "point defect", "of": {"defect": "S on Se's site"}, "method": {"name": "r²SCAN supercell at one k-point, searched from several starting structures in PBEsol, corrected for its size, and set against HSE06's band edges", "program": "VASP 6.6.1, with our DFT code for the band edges and the permittivity, and pydefect 0.10.1 for the correction", "known_error": "This sort of defect wasn't checked systematically, but donors' levels deeper than 0.1 eV were 0.4 eV from measured ones on average, and anion vacancies' 0.6 eV; formation energies were 0.5 eV off for Schottky and Frenkel pairs, nearly all in halides, and a like calculation of neutral oxygen vacancies was 0.8 eV off."}, "notes": ["Charges from +2 to −2 were calculated, in a supercell of 48 atoms whose images lie 10.3 Å apart. There, at one mean-value k-point, away from Γ, VASP relaxed 15 defect structures with PBEsol, and then, with r²SCAN, the best at each charge that the defect held. A relaxation stops, often at its first step in the second functional, once it is predicted to gain under 4 meV more in the first or 8 meV in the second, and that gain is counted. One that runs out of steps may have up to 50 meV left. The size correction (after Kumagai and Oba) uses a static permittivity of 9.0 to 9.1 by axis.", "An electron that might trap itself beside it wasn't sought. Only the nearest neighbours are listed, so longer bonds may be left out. HSE06 often makes so wide a gap too narrow, by a few tenths of an eV or, in the widest, by over 2 eV, so levels may lie further from one edge or both than is given, and one just inside the true gap may be missed. The edges' error also passes into the formation energies of charged states, and of those with a shallow or localised carrier.", "The remaining notes are on the crystal's structure and ground state.", "The gap in r²SCAN is typically 20 to 30% too narrow, by our tests."], "caution": "Some of these results are doubtful; see the notes after them.", "values": {"host_band_gap_eV": 2.61, "stable_charges": [0], "transition_levels": [], "formation_energy_with_fermi_level_at_valence_band_top_eV": {"0": 0.02}, "formation_energy_with_fermi_level_in_mid_gap_eV": 0.02, "growth_for_these_energies": {"favours_the_defect": "most", "chemical_potentials_from_elements_at_0_K_eV": {"S": -1.96, "Se": -1.7}, "in_equilibrium_with": ["the phases into which the crystal would decompose, in its place", "solid ZnS from the Materials Project"]}}, "structure": {"cell": {"a": 3.908, "c": 19.163}, "sites": [["Zn", "3a", 0, 0, 0], ["Zn", "3a", 0, 0, 0.4926], ["Se", "3a", 0, 0, 0.6207], ["S", "3a", 0, 0, 0.1216]], "relaxed_in": "r²SCAN", "starting_structure": "a calculated one from the Materials Project"}, "ground_state": {"method": "r²SCAN", "program": "our DFT code", "energy_above_hull_meV_per_atom": 13, "magnetic_order": "none"}, "notes_on_the_results": {"notes": ["Aligned by the mean electrostatic potential, HSE06's valence-band top lies 0.36 eV below r²SCAN's, and its conduction-band bottom 0.22 eV above r²SCAN's, whose gap is 2.03 eV with the supercell's settings. Unless it is said below, a deep level stays put while those edges move, so its depth changes by that edge's shift.", "The defect is neutral at every Fermi level, with no level in the gap.", "At a charge of 0, it has 4 Zn at 2.33 to 2.37 Å, where Se had 4 Zn at 2.42 to 2.45 Å.", "These energies put the crystal 13 meV per atom above its competing phases of other formulas, which is within the functional's error, so it is taken as level with them, which narrows the chemical potentials' range or fixes them.", "With the Fermi level at the valence-band top, the formation energy is 1.67 eV at a charge of +2. By these runs that charge is never stable, and in a larger cell the defect may not keep it.", "Another form of this crystal is 3 meV per atom lower, so this one may be unstable to a distortion that this supercell can't hold."]}, "run_times": {"this_property": ["Our DFT code, r²SCAN single point (4 atoms, 108 k-points): 5 s on 4 vCPUs (AMD EPYC).", "Our DFT code, HSE06 single point (4 atoms, 108 k-points): 12 s on 16 vCPUs (AMD EPYC).", "Our DFT code, r²SCAN single point with band energies (4 atoms, 256 k-points, bands at 4 k-points): 6 s on 4 vCPUs (AMD EPYC).", "Our DFT code, r²SCAN DFPT Γ-point phonons, permittivity and Born charges with their ground state (4 atoms, 196 k-points, further k-points of its own for the field's response): 41 s on 4 vCPUs (AMD EPYC).", "pydefect, finite-size charge corrections, 14 runs: 2 to 4 s each on 4 vCPUs (AMD EPYC), summing to 34 s.", "Its runs, timed or not, include those on the perfect crystal, and any on an element, but not those behind its hull of competing phases."]}}